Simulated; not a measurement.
{"formula": "Ge2SeS", "space_group": "Pmc2_1", "property": "point defect", "of": {"defect": "Ga on Ge's site", "site": ["Ge", "2b", 0.5, 0.3558, 0.2485]}, "method": {"name": "DD-RSH-CAM supercell at one k-point, with the atoms held where r²SCAN+rVV10 left them after a search in PBEsol, and corrected for its size", "program": "VASP 6.6.1, with our DFT code for the band gap and the permittivities, our DFT code for the step to the valence-band top, and pydefect 0.10.1 for the correction", "known_error": "Seventeen donors' levels were 0.19 eV from measured ones on average, but the six deeper than 0.1 eV were 0.4 off and the worst 1.7. Any check of this hybrid's levels against measurement, here or in the notes, used r²SCAN's step from the supercell's highest filled level to the valence-band top. None was repeated with the hybrid's own step, which is used here. That step is calculated in our DFT code, and is taken to be the same in VASP."}, "notes": ["Only the nearest neighbours are listed, so longer bonds may be left out.", "The remaining notes are on the crystal's structure and ground state.", "The gap in r²SCAN+rVV10 is typically 20 to 30% too narrow, by our tests."], "caution": "Some of these results are doubtful; see the notes after them.", "structure": {"cell": {"a": 3.703, "b": 4.499, "c": 10.748}, "sites": [["Ge", "2a", 0, 0.1086, 0], ["Ge", "2b", 0.5, 0.3558, 0.2485], ["Se", "2a", 0, 0.2617, 0.7685], ["S", "2b", 0.5, 0.2392, 0.4682]], "relaxed_in": "r²SCAN+rVV10", "starting_structure": "a calculated one from the Materials Project"}, "values": {"host_band_gap_eV": 1.51, "stable_charges": [1, 0, -1], "transition_levels": [{"charges": "+1/0", "above_valence_band_eV": 0.49, "below_conduction_band_eV": 1.02}, {"charges": "0/-1", "above_valence_band_eV": 0.56, "below_conduction_band_eV": 0.95}]}, "ground_state": {"method": "r²SCAN+rVV10", "program": "our DFT code", "energy_above_hull_meV_per_atom": 31, "magnetic_order": "none"}, "notes_on_the_results": {"notes": ["Charges from +1 to −1 were calculated, in a supercell of 48 atoms whose images lie 9.7 Å apart. There, at one mean-value k-point, away from Γ, VASP relaxed eight defect structures with PBEsol, and then, with r²SCAN+rVV10, the best at each charge that the defect held. A relaxation stops, often at its first step in the second functional, once it is predicted to gain under 4 meV more in the first or 8 meV in the second, and that gain is counted. One that runs out of steps may have up to 50 meV left. The size correction (after Kumagai and Oba) uses a static permittivity of 17 to 22 by axis. Of two sites it is on the one that is lowest at a charge of −1, by 0.01 eV in PBEsol. Its other charges were started only there, and on another site its levels may differ.", "VASP then ran DD-RSH-CAM on three of the defect's structures and on the perfect cell, with the atoms held. Those are the states that were stable in r²SCAN or might become so, and the hybrid hasn't tested any other charge. The valence-band top is the perfect cell's highest level, moved by DD-RSH-CAM's own step from its k-point to the true top, and the gap of 1.5 eV is DD-RSH-CAM's by our DFT code. The step from the perfect cell's highest filled level to the valence-band top is 0.29 eV, by two DD-RSH-CAM runs in our DFT code on r²SCAN+rVV10's structures: the perfect supercell at its one k-point, and the crystal's own cell on a k-mesh. Having only one k-point shifts that level, usually downwards through the exact exchange, and counting the step from it cancels that error. DD-RSH-CAM's share of exact exchange falls from 100% at short range to 8% at long range, which is the inverse of the crystal's electronic permittivity, and is half way between at 0.4 Å.", "As the Fermi level rises through the gap, the defect's charge goes from +1 to 0, then −1. (+1/0) lies 0.49 eV above the valence-band top and 1.02 eV below the conduction-band bottom. (0/−1) lies 0.56 eV above the valence-band top and 0.95 eV below the conduction-band bottom.", "Counting from the valence-band top, the study from r²SCAN+rVV10's energies, in HSE06's gap of 1.6 eV, has (+1/0) at 0.40 eV; (0/−1) at 0.53 eV. That puts (+1/0) 1.16 eV and (0/−1) 1.02 eV below HSE06's conduction-band bottom.", "At a charge of −1, it has 1 S at 2.61 Å, 2 Se at 2.63 Å and 2 Ge at 3.01 to 3.09 Å, where Ge had 1 S at 2.42 Å and 2 Se at 2.54 Å, and lies 0.3 Å off the site. At a charge of 0, with one unpaired electron and 42% of the atoms' spin on one Ga, it has 1 S at 2.38 Å and 2 Se at 2.49 Å, where Ge had 1 S at 2.42 Å and 2 Se at 2.54 Å. At a charge of +1, it has 1 S at 2.21 Å and 2 Se at 2.34 Å, where Ge had 1 S at 2.42 Å and 2 Se at 2.54 Å, and lies 0.8 Å off the site.", "The charge 0 is stable by only 0.04 eV, which is within this method's error, so it may not be stable at all."]}, "run_times": {"this_property": ["Our DFT code, r²SCAN DFPT permittivity and Born charges with their ground state (8 atoms, 120 k-points, 360-point k-mesh for the density and further k-points of its own for the field's response): 6.0 min on 4 vCPUs (Intel Xeon Platinum 8488C).", "Our DFT code, RPA@r²SCAN dielectric matrix at one q-point with its ground state (8 atoms, 4 k-points, 747 empty bands, 150 eV screening cutoff): 17 s on 16 vCPUs (AMD EPYC).", "Our DFT code, DD-RSH-CAM single point (8 atoms, 96 k-points): 99 s on 16 vCPUs (AMD EPYC).", "Our DFT code, DD-RSH-CAM's screened stand-in single point with band energies (8 atoms, 96 k-points, bands at 4 k-points): 2.3 min on 16 vCPUs (AMD EPYC).", "Our DFT code, r²SCAN single point, 2 runs (8 atoms): 10 s (60 k-points) and 10 s (210 k-points) on 4 vCPUs (Intel Xeon 6975P-C).", "Our DFT code, r²SCAN single point with band energies, 5 runs (8 atoms): from 6 s (60 k-points, bands at 10 k-points) to 17 s (60 k-points, bands at 84 k-points) on 4 vCPUs, summing to 50 s.", "Our DFT code, HSE06 single point with band energies (8 atoms, 96 k-points, bands at 4 k-points): 69 s on 16 vCPUs (AMD EPYC).", "Our DFT code, r²SCAN DFPT Γ-point phonons, permittivity and Born charges with their ground state (8 atoms, 120 k-points, 360-point k-mesh for the density and further k-points of its own for the field's response): 1.8 min on 16 vCPUs (AMD EPYC).", "pydefect, finite-size charge corrections, 9 runs: 2 to 3 s each on 4 vCPUs (AMD EPYC), summing to 21 s.", "Our DFT code, DD-RSH-CAM single point of the perfect supercell for the step to the valence-band top (48 atoms, 1 k-point): 67 s on 16 vCPUs (Intel Xeon).", "Our DFT code, DD-RSH-CAM single point with band edges for the step to the valence-band top (8 atoms, 126 k-points): 87 s on 16 vCPUs (Intel Xeon).", "Its runs, timed or not, include those on the perfect crystal, and the semilocal search for the defect's structures."]}}